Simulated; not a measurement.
{"property": "hyperfine couplings of a paramagnetic defect, as ESR and ENDOR would see them", "host": "Hf₀.₅Zr₀.₅O₂ in hafnia's polar orthorhombic form, with Hf and Zr in alternate (001) planes", "formula": "HfZrO4", "defect": "Cr on a site of Hf", "symbol": "Cr_Hf", "charge": 0, "spin_S": "1", "method": "Every coupling is calculated by DFT, and not measured, in the plane-wave PAW program VASP 6.6.1 (a patched build), with the tensors as in Szász, Hornos, Marsman and Gali (Phys. Rev. B 88, 075202). Each is under its method's name: the screened hybrid HSE06; DD-PBE0, an unscreened hybrid with a share of 1/ε∞ = 0.205 of exact exchange (with ε∞ from r²SCAN in our DFT code); the meta-GGA r²SCAN; or the GGA PBEsol. With less exact exchange a trapped carrier tends to spread further. The cell has 144 sites, on r²SCAN's lattice from our DFT code, with the Γ point alone, a cutoff of 400 eV and the PAW files Cr_pv, Hf_sv, O and Zr_sv_GW. The starting structure and the spin came from an earlier search over sites, shapes and spins, in r²SCAN and HSE06 in our DFT code. HSE06 relaxed it at that spin, aiming at forces under 0.05 eV/Å. Each method was then made self-consistent at that one structure and spin, from HSE06's orbitals. The contact term includes VASP's perturbative term for the core's polarisation at Cr and O, which VASP finds with a GGA's potential in every method. It leaves out the frozen core's polarisation at Hf and Zr. No quadrupole coupling is given for Hf, as the field gradient there depends too much on the PAW file or on spin–orbit coupling. No zero-field splitting is given, since this method can't give one for spins on heavier atoms or on separate anions. The calculation is scalar-relativistic, with no spin–orbit coupling, and so has no g shift and no orbital term. It has no vibrations either. Nuclear spins, moments and abundances are from EasySpin's table, after Stone (IAEA INDC(NDS)-0658 and 0650).", "lab_check": "For transition-metal guests' own nuclei, the method missed its check against 28 measured couplings: HSE06's median error in a coupling's size was 39%, with 8 within 30%. DD-PBE0's was 39%, r²SCAN's 51% and PBEsol's 48%. Even the 16 d³ and d⁵ ions of V to Fe, which have little orbital moment, were all too small in size in HSE06, by 30 to 57%. The 5 d⁷ and d⁸ ions of Co, Ni and Cu, whose orbital term is left out, were all too large, by 15 to 216%. For nuclei other than transition-metal guests' own, the method passed its check against 73 measured couplings of 45 centres: HSE06's median error in a coupling's size was 7%, with 65 within 30%. DD-PBE0's was 7%, r²SCAN's 10% and PBEsol's 19%. HSE06's median error in 16 measured quadrupole couplings' sizes was 8%, and 58 of 71 centres had the point group of their source's model. Signs weren't checked, and many of the measured values were read from abstracts or from others' tables. Another 8 measured centres have no finished calculation.", "known_error": "In tests in HSE06 on a few centres, the largest coupling of the atom with the most spin changed by up to 7% in a cell twice as large (5 centres, in SiC, AlN, Si₃N₄ and HfO₂), by up to 3% with a higher cutoff and finer grids (9 centres), and by under 1% when relaxed further (10). In the first two of those tests, weaker couplings changed by up to 11% and 6%. All of those were at the Γ point. For five more centres in smaller cells of InGaZnO₄, In₂O₃ and ZnO, three of them at a mean-value point, the higher cutoff and finer grids changed none by over 4%. In narrower gaps the spin reaches further, and the errors are larger: for Se⁺ in Si, in PBEsol, 512 sites on a mesh changed the nearest Si's coupling by about 20%, and a weaker one by over a factor of two. Each PAW file was tested on a few small radicals or free ions, against all-electron X2C in PySCF in the same functional, with the coupling's operator by our own code. Each isotope below has VASP's error in a for the worst test with s-like spin, and for the worst with pure p or d spin, whose a comes from polarisation alone, where there was such a test. Those errors are percentages of the all-electron HSE06 value, and a positive one lies on the side away from zero. With p or d spin, much of r²SCAN's and PBEsol's difference from HSE06 in a is this error in the core's treatment, so b and the atoms' spins compare the functionals more fairly. The field gradients weren't tested in that way. Quadrupole couplings of B, Zn, Ga, Ge and In may be somewhat off. Searching 47 defects again, with three times the random moves, found a state that was over 0.1 eV lower at 5 of their 154 stable charges (3%), all in oxides.", "definitions": "Couplings are for H = S·A·I, with the state's whole spin S, and include the sign of the isotope's magnetic moment. The isotropic part a is the contact term. The axial part b is half of the dipolar principal value of largest size, so an axial tensor has a + 2b along its axis and a − b across it. At g = 2, 28.0 MHz splits a line by 1 mT. Vzz is the electric field gradient's principal value of largest size, and η is |Vxx − Vyy|/|Vzz|. In the methods other than HSE06, b and Vzz are from the principal values whose axes lie nearest to HSE06's. An atom's spin is the net spin, in electrons, of all the space that is nearer to it than to any other atom, so a vacancy's is shared among its neighbours. The parts by angular momentum are those within its PAW sphere, which misses much of a diffuse orbital and can take in some of a neighbour's. Places are in Å from the defect's middle. They and the axes are in the Cartesian frame of the primitive cell below. A small v is a vacancy.", "notes": ["For Cr in r²SCAN we replaced the core term by that atom's d spin times the ratio of the two in the other methods. ", "Spin lies in the d shell of Cr. Except in high-spin d⁵ and octahedral d³, the missing orbital term can change its couplings by up to a factor of three, or even their sign.", "A small a of Zr is rough, and wasn't used in finding the point group. The couplings were calculated with VASP's fine grid doubled. "], "structure_in_HSE06": {"in_words": "One Cr lies on a 7-fold site of Hf, with 6 O at 1.79 to 2.15 Å.", "atoms_as_element_x_y_z_spin": ["Cr 0.00 0.00 0.00 2.07", "O -0.99 -1.29 -0.75 -0.06", "O 0.36 -0.86 1.62 -0.01", "O 1.54 -0.90 -0.79 0.01", "O 0.71 1.34 -1.27 -0.03", "O -1.50 1.08 1.04 0.00", "O 1.10 1.43 1.16 -0.01", "O -1.97 1.33 -1.52 0.01"]}, "spin_on_all_atoms_by_element": {"HSE06": {"Cr": 2.07, "Hf": 0.01, "O": -0.1, "Zr": 0.02}, "DD-PBE0": {"Cr": 2.05, "Hf": 0.01, "O": -0.07, "Zr": 0.02}, "r²SCAN": {"Cr": 2.02, "Hf": 0.01, "O": -0.05, "Zr": 0.02}, "PBEsol": {"Cr": 1.93, "Hf": 0.01, "O": 0.02, "Zr": 0.03}}, "isotopes": {"⁵³Cr": {"I": "3/2", "γ/2π_MHz/T": -2.411, "Q_barn": -0.15, "natural_abundance_percent": 9.501, "tests_on_radicals": {"with pure d spin": {"all_electron_a_in_HSE06_MHz": 62.9, "VASP's_error_percent": {"HSE06": 1, "r²SCAN": 27, "PBEsol": 7}}}}, "¹⁷O": {"I": "5/2", "γ/2π_MHz/T": -5.774, "Q_barn": -0.0256, "natural_abundance_percent": 0.038, "tests_on_radicals": {"with s-like spin": {"all_electron_a_in_HSE06_MHz": -275, "VASP's_error_percent": {"HSE06": 3, "r²SCAN": 15, "PBEsol": 6}}, "with pure p spin": {"all_electron_a_in_HSE06_MHz": -58.8, "VASP's_error_percent": {"HSE06": 5, "r²SCAN": 69, "PBEsol": 19}}, "VASP's_error_in_b_in_HSE06_percent": 2}}, "⁹¹Zr": {"I": "5/2", "γ/2π_MHz/T": -3.975, "Q_barn": -0.176, "natural_abundance_percent": 11.22, "tests_on_radicals": {"with pure d spin": {"all_electron_a_in_HSE06_MHz": 241, "VASP's_error_percent": {"HSE06": 16, "r²SCAN": 58}}, "with s-like spin": {"all_electron_a_in_HSE06_MHz": -255, "VASP's_error_percent": {"HSE06": -12, "r²SCAN": -9, "PBEsol": -10}}, "VASP's_error_in_b_in_HSE06_percent": 0}}, "¹⁷⁷Hf": {"I": "7/2", "γ/2π_MHz/T": 1.728, "Q_barn": 3.37, "natural_abundance_percent": 18.6, "tests_on_radicals": {"with pure d spin": "none", "with s-like spin": {"all_electron_a_in_HSE06_MHz": 511, "VASP's_error_percent": {"HSE06": 10, "r²SCAN": 10, "PBEsol": 12}}, "VASP's_error_in_b_in_HSE06_percent": -7}}}, "about_the_shells": "No symmetry was imposed on the runs. The approximate point group has those of the crystal's operations that keep the nearby atoms within 0.07 Å (0.2 Å in a flexible network, if its bonds match), and the main spins and their couplings within 15%, in HSE06 or on a mesh if one was run. Spins and tensors are averaged over it, since the supercell and its k-point often have less symmetry than the defect. Where they split like nuclei by more than that, the group found is too low. A shell is the nuclei of one element that lie about as far from the defect's middle and whose principal values match within about 5% of the largest, by symmetry or by chance. Its values are their mean, and its place, neighbours and axis are those of one of them. Only the defect's own atoms, those with the most spin and the most strongly coupled are given, and none that lies nearly as close to the defect's image in the next cell. The values are for one frozen structure, whose spin can be gathered on fewer atoms than ESR finds. A real centre that hops or tunnels between like distortions shows their average, and one on another of the host's sites may differ.", "approximate_point_group": "C1", "shells": [{"nucleus": "⁵³Cr", "count": 1, "role": "the defect's own and the one with the most spin in HSE06", "place_Å": "0.00 0.00 0.00", "neighbours": "6 O at 1.79 to 2.15 Å", "spin_on_each_atom": {"HSE06": 2.072, "DD-PBE0": 2.047, "r²SCAN": 2.021, "PBEsol": 1.932}, "spin_in_its_sphere_in_HSE06": {"s": 0.02, "p": 0.019, "d": 2.047}, "isotropic_a_MHz": {"HSE06": 28.7, "DD-PBE0": 28.5, "r²SCAN": 24.4, "PBEsol": 26.9}, "core's_part_of_a_in_HSE06_MHz": 59.5, "axial_b_MHz": {"HSE06": -11.5, "DD-PBE0": -11.5, "r²SCAN": -10.7, "PBEsol": -11.0}, "principal_values_in_HSE06_MHz": [40.6, 39.8, 5.59], "axis_of_b_in_HSE06": "0.76 -0.53 -0.38", "quadrupole_coupling_eQVzz/h_MHz": {"HSE06": 25.8, "DD-PBE0": 25.2, "r²SCAN": 23.0, "PBEsol": 22.0}, "η_in_HSE06": 0.75}, {"nucleus": "¹⁷O", "count": 1, "place_Å": "-0.99 -1.29 -0.75", "from_the_nearest_atom_with_the_most_spin_Å": 1.79, "neighbours": "1 Cr at 1.79 Å, 1 Hf at 2.32 Å and 1 Zr at 2.32 Å", "spin_on_each_atom": {"HSE06": -0.058, "DD-PBE0": -0.05, "r²SCAN": -0.046, "PBEsol": -0.015}, "spin_in_its_sphere_in_HSE06": {"s": -0.002, "p": -0.064}, "isotropic_a_MHz": {"HSE06": 5.26, "DD-PBE0": 4.44, "r²SCAN": 4.22, "PBEsol": 2.89}, "core's_part_of_a_in_HSE06_MHz": -4.93, "axial_b_MHz": {"HSE06": -7.82, "DD-PBE0": -7.64, "r²SCAN": -7.5, "PBEsol": -6.93}, "principal_values_in_HSE06_MHz": [19.0, -10.4, 7.2], "axis_of_b_in_HSE06": "0.77 -0.45 -0.46", "quadrupole_coupling_eQVzz/h_MHz": {"HSE06": 4.34, "DD-PBE0": 4.26, "r²SCAN": 4.13, "PBEsol": 3.75}, "η_in_HSE06": 0.38}, {"nucleus": "¹⁷O", "count": 1, "place_Å": "0.71 1.34 -1.27", "from_the_nearest_atom_with_the_most_spin_Å": 1.97, "neighbours": "1 Cr at 1.97 Å, 2 Zr at 2.15 to 2.28 Å and 1 Hf at 2.40 Å", "spin_on_each_atom": {"HSE06": -0.031, "DD-PBE0": -0.028, "r²SCAN": -0.028, "PBEsol": -0.013}, "spin_in_its_sphere_in_HSE06": {"s": -0.002, "p": -0.037}, "isotropic_a_MHz": {"HSE06": 4.46, "DD-PBE0": 3.9, "r²SCAN": 3.21, "PBEsol": 2.67}, "core's_part_of_a_in_HSE06_MHz": -2.88, "axial_b_MHz": {"HSE06": 4.24, "DD-PBE0": 4.03, "r²SCAN": 4.09, "PBEsol": 3.25}, "principal_values_in_HSE06_MHz": [12.9, 2.34, -1.88], "axis_of_b_in_HSE06": "-0.25 -0.52 0.82", "quadrupole_coupling_eQVzz/h_MHz": {"HSE06": -3.16, "DD-PBE0": -3.12, "r²SCAN": -3.06, "PBEsol": -2.8}, "η_in_HSE06": 0.58}, {"nucleus": "¹⁷O", "count": 1, "place_Å": "0.36 -0.86 1.62", "from_the_nearest_atom_with_the_most_spin_Å": 1.87, "neighbours": "1 Cr at 1.87 Å and 2 Zr at 2.08 to 2.21 Å", "spin_on_each_atom": {"HSE06": -0.012, "DD-PBE0": -0.007, "r²SCAN": -0.005, "PBEsol": 0.01}, "spin_in_its_sphere_in_HSE06": {"s": -0.001, "p": -0.023}, "isotropic_a_MHz": {"HSE06": 3.5, "DD-PBE0": 3.03, "r²SCAN": 2.05, "PBEsol": 2.45}, "core's_part_of_a_in_HSE06_MHz": -1.61, "axial_b_MHz": {"HSE06": -4.28, "DD-PBE0": -4.21, "r²SCAN": -4.11, "PBEsol": -4.0}, "principal_values_in_HSE06_MHz": [11.8, -5.06, 3.72], "quadrupole_coupling_eQVzz/h_MHz": {"HSE06": -4.27, "DD-PBE0": -4.2, "r²SCAN": -4.03, "PBEsol": -3.72}, "η_in_HSE06": 0.73}, {"nucleus": "¹⁷O", "count": 1, "place_Å": "1.54 -0.90 -0.79", "from_the_nearest_atom_with_the_most_spin_Å": 1.96, "neighbours": "1 Cr at 1.96 Å, 1 Hf at 2.03 Å and 1 Zr at 2.15 Å", "spin_on_each_atom": {"HSE06": 0.012, "DD-PBE0": 0.015, "r²SCAN": 0.025, "PBEsol": 0.025}, "spin_in_its_sphere_in_HSE06": {"s": -0.001, "p": -0.003}, "isotropic_a_MHz": {"HSE06": 2.39, "DD-PBE0": 2.06, "r²SCAN": -0.52, "PBEsol": 1.57}, "core's_part_of_a_in_HSE06_MHz": -0.04, "axial_b_MHz": {"HSE06": 2.67, "DD-PBE0": 2.57, "r²SCAN": 1.85, "PBEsol": 2.43}, "principal_values_in_HSE06_MHz": [7.74, -1.74, 1.17], "axis_of_b_in_HSE06": "0.88 -0.35 -0.33", "quadrupole_coupling_eQVzz/h_MHz": {"HSE06": -3.32, "DD-PBE0": -3.28, "r²SCAN": -3.14, "PBEsol": -3.03}, "η_in_HSE06": 0.79}, {"nucleus": "⁹¹Zr", "count": 1, "place_Å": "2.09 0.12 -2.60", "from_the_nearest_atom_with_the_most_spin_Å": 3.34, "neighbours": "7 O at 2.04 to 2.33 Å", "spin_on_each_atom": {"HSE06": 0.004, "DD-PBE0": 0.004, "r²SCAN": 0.005, "PBEsol": 0.006}, "spin_in_its_sphere_in_HSE06": {"s": 0.002, "d": 0.002}, "isotropic_a_MHz": {"HSE06": -4.58, "DD-PBE0": -4.69, "r²SCAN": -4.33, "PBEsol": -5.56}, "axial_b_MHz": {"HSE06": -0.53, "DD-PBE0": -0.54, "r²SCAN": -0.51, "PBEsol": -0.6}, "principal_values_in_HSE06_MHz": [-5.64, -4.21, -3.88], "axis_of_b_in_HSE06": "-0.56 0.01 0.83", "quadrupole_coupling_eQVzz/h_MHz": {"HSE06": 22.0, "DD-PBE0": 22.0, "r²SCAN": 21.8, "PBEsol": 21.9}, "η_in_HSE06": 0.82}, {"nucleus": "¹⁷O", "count": 1, "place_Å": "-1.50 1.08 1.04", "from_the_nearest_atom_with_the_most_spin_Å": 2.12, "neighbours": "1 Cr at 2.12 Å, 2 Zr at 2.14 to 2.34 Å and 1 Hf at 2.25 Å", "spin_on_each_atom": {"HSE06": 0.004, "DD-PBE0": 0.006, "r²SCAN": 0.013, "PBEsol": 0.012}, "spin_in_its_sphere_in_HSE06": {"s": -0.001, "p": -0.006}, "isotropic_a_MHz": {"HSE06": 2.22, "DD-PBE0": 2.05, "r²SCAN": -0.03, "PBEsol": 2.09}, "core's_part_of_a_in_HSE06_MHz": -0.42, "axial_b_MHz": {"HSE06": 1.49, "DD-PBE0": 1.46, "r²SCAN": 1.04, "PBEsol": 1.51}, "principal_values_in_HSE06_MHz": [5.21, 1.01, 0.45], "axis_of_b_in_HSE06": "-0.51 0.61 0.61", "quadrupole_coupling_eQVzz/h_MHz": {"HSE06": -1.8, "DD-PBE0": -1.79, "r²SCAN": -1.71, "PBEsol": -1.71}, "η_in_HSE06": 0.71}, {"nucleus": "¹⁷⁷Hf", "count": 1, "place_Å": "2.43 2.49 -0.08", "from_the_nearest_atom_with_the_most_spin_Å": 3.48, "neighbours": "7 O at 2.03 to 2.40 Å", "spin_on_each_atom": {"HSE06": 0.001, "DD-PBE0": 0.001, "r²SCAN": 0.001, "PBEsol": 0.001}, "spin_in_its_sphere_in_HSE06": {"d": 0.001}, "isotropic_a_MHz": {"HSE06": 1.56, "DD-PBE0": 1.52, "r²SCAN": 1.53, "PBEsol": 1.42}, "axial_b_MHz": {"HSE06": 0.15, "DD-PBE0": 0.15, "r²SCAN": 0.14, "PBEsol": 0.14}, "principal_values_in_HSE06_MHz": [1.87, 1.5, 1.33], "axis_of_b_in_HSE06": "0.74 0.67 -0.03"}], "agreement_between_methods": {"about": "Each is against HSE06. The overlap is 1 − Σ|s − s′|/Σ(|s| + |s′|) over all atoms, and is 1 where their spins are the same. The counts and the mean are over the shells above that have a principal value of 5 MHz or more in HSE06, and the mean is of the changes' sizes, in the principal value whose axis lies nearest to that of HSE06's largest. DD-PBE0 has nearly HSE06's share of exact exchange in this host, so their agreement is little test.", "DD-PBE0": {"overlap_of_the_atoms'_spins": 0.99, "shells_with_the_same_sign_of_a": "7 of 7", "same_strongest_shell": true, "mean_change_in_the_largest_principal_value_percent": 5}, "r²SCAN": {"overlap_of_the_atoms'_spins": 0.98, "shells_with_the_same_sign_of_a": "5 of 7", "same_strongest_shell": true, "mean_change_in_the_largest_principal_value_percent": 25}, "PBEsol": {"overlap_of_the_atoms'_spins": 0.93, "shells_with_the_same_sign_of_a": "7 of 7", "same_strongest_shell": true, "mean_change_in_the_largest_principal_value_percent": 18}}, "host_crystal": {"space_group": "Pc", "primitive_cell_Å": ["0.0000 5.0511 0.0000", "-0.0077 0.0000 5.0781", "5.2654 0.0000 -0.0080"], "supercell_matrix": [[-2, 1, -1], [1, -2, -1], [-1, -2, 1]], "nearest_image_Å": 12.5}, "run_times": ["a rough start in PBEsol or PBEsol+U, an HSE06 relaxation, and the couplings in HSE06 and then in the three other methods, in VASP (144 atoms): 12,097 s on 16 vCPUs (Intel Xeon)."]}